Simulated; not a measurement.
{"formula": "GaAl2Te3", "space_group": "C2/m", "property": "electronic permittivity and Born charges", "method": {"name": "HSE06 perturbation theory, with the ions held, on the structure from r²SCAN+rVV10", "program": "dft", "known_error": "In our tests of HSE06 on 19 crystals without moments, the electronic permittivity was typically 2% from the measured one, and at worst 35% too low."}, "notes": ["Those differ slightly, which adds to the error of any difference between the runs, and can by itself fail a check.", "The indices and the reflectance, at normal incidence, hold well below the gap and above the vibrations, and the polarisability is by Clausius and Mossotti's relation. A single permittivity is a mean over directions, and the single index and the reflectance follow from the mean electronic permittivity. The principal indices are listed lowest first, and the birefringence is their spread.", "Tensors have x along a and y in the plane of a and b, and a Born tensor is that of the atom at its site's listed position, with a row for each direction of the field. An element's sites are numbered in the structure's order.", "The structure's stability wasn't tested in HSE06.", "The values leave out spin–orbit coupling.", "The remaining notes are on the crystal's structure and ground state.", "The gap in r²SCAN+rVV10 is typically 20 to 30% too narrow, by our tests."], "values": {"electronic_permittivity": 7.32, "refractive_index": 2.71, "principal_refractive_indices": [2.488, 2.781, 2.837], "birefringence": 0.35, "reflectance_below_the_gap": 0.212, "electronic_polarisability_Å3_per_formula_unit": 30.3, "electronic_permittivity_tensor": [[6.61, 0, 0.69], [0, 8.05, 0], [0.69, 0, 7.31]], "born_charges_e": [{"site": "Ga", "mean": 1.57, "tensor": [[1.02, 0, 0.66], [0, 2.33, 0], [0.67, 0, 1.36]]}, {"site": "Al1", "mean": 1.72, "tensor": [[0.96, 0, 0.51], [0, 2.12, 0], [0.31, 0, 2.08]]}, {"site": "Al2", "mean": 1.61, "tensor": [[1.16, 0, 0.32], [0, 2.02, 0], [0.41, 0, 1.66]]}, {"site": "Te1", "mean": -1.7, "tensor": [[-1.24, 0, -0.57], [0, -2.04, 0], [-0.91, 0, -1.82]]}, {"site": "Te2", "mean": -1.57, "tensor": [[-0.99, 0, -0.42], [0, -2.29, 0], [-0.36, 0, -1.44]]}, {"site": "Te3", "mean": -1.63, "tensor": [[-0.9, 0, -0.51], [0, -2.15, 0], [-0.12, 0, -1.85]]}]}, "structure": {"cell": {"a": 17.849, "b": 4.083, "c": 10.626, "beta": 105.17}, "sites": [["Ga", "4i", 0.2403, 0, 0.3103], ["Al", "4i", 0.1356, 0, 0.4232], ["Al", "4i", 0.4342, 0, 0.9159], ["Te", "4i", 0.1576, 0, 0.0587], ["Te", "4i", 0.1606, 0, 0.6785], ["Te", "4i", 0.4577, 0, 0.6734]], "relaxed_in": "r²SCAN+rVV10", "starting_structure": "a calculated one from the Open Quantum Materials Database"}, "ground_state": {"method": "r²SCAN+rVV10", "program": "dft", "energy_above_hull_meV_per_atom": 0, "magnetic_order": "none"}, "notes_on_the_results": {"notes": ["The field's first k-mesh was too coarse, so HSE06's response is from a finer one.", "Light that passes straight through the layers has indices of 2.781 and 2.837, which differ by 0.057."]}, "run_times": {"this_property": ["HSE06 single point (12 atoms, 15 k-points): 15 s on 16 vCPUs (AMD EPYC).", "HSE06 DFPT permittivity and Born charges with their ground state (12 atoms, 15 k-points): 10 min on 32 vCPUs (AMD EPYC).", "r²SCAN DFPT permittivity and Born charges with their ground state (12 atoms, 15 k-points): 53 s on 16 vCPUs (AMD EPYC).", "r²SCAN DFPT permittivity and Born charges with their ground state (12 atoms, 60 k-points, 160-point k-mesh for the density and further k-points of its own for the field's response): 18 min on 4 vCPUs (AMD EPYC 7R43).", "HSE06 DFPT permittivity and Born charges with their ground state (12 atoms, 60 k-points, further k-points of its own for the field's response): 4.0 min on 32 vCPUs (AMD EPYC).", "Together these used 8.9 vCPU-hours."]}}